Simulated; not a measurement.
{"material": "amorphous SiO₂/largely crystalline HfO₂ with an oxide layer of 75% Dy and 25% Tl", "family": "dipole layers between amorphous silica and largely crystalline hafnia", "design": {"dopant": "Tl", "codopant": "Dy", "share": 75}, "added_cations_1e14_per_cm2": {"Dy": 5.44, "Tl": 1.81}, "method": "Learned potentials made this structure. NEP89 quenched the two films, and PET-MAD relaxed them, and then, with every mass set to 25 u, melted the middle of the stack at 5000 K, held it at 3200 K for 4.5 ps, cooled it to 1400 K in 9 ps and then to 100 K, and relaxed it. r²SCAN in our DFT code at 500 eV (PAW, Γ point, dipole correction) then relaxed it for up to 12 steps, towards 0.12 eV/Å. Atoms tagged 0 stayed where the potentials put them, and those tagged 2 moved as one body. The undoped stacks' and crystalline oxides' values were calculated beforehand in our DFT code, with the same PAW files. A threshold shift is the vacuum step of a blank, which is the same stack with a layer of HfO₂, less this stack's. The learned potential is poor for open 4f shells, so it melted Y in place of Dy, and only the DFT relaxation tells the two apart. There Dy is trivalent, with its 4f electrons held in the core, so their levels are left out of the gap.", "check_against_measurements": "This method missed its check: for six elements, differences between mean shifts were 0.32 V off, where 0.25 was allowed and predicting no change gives 0.44. That supports a large change's direction, and not its size. The other quantities are unchecked. Measured with Dy alone, in other stacks: about −0.25 V from a 1 nm cap, of which an unknown share reached the interface (Van Elshocht et al., Journal of Vacuum Science and Technology B 27, 209, 2009). No measured shift was compared for Tl.", "limits": "There is no silicon channel, gate metal or fixed charge, and the layer was put at the interface by hand. The potentials have no explicit long-range electrostatics. PET-MAD's energies favour large dipoles more than r²SCAN's do, so it probably exaggerates differences between layers. The slab's free faces can set its gap. The melt's height is fixed by an assumed volume for each oxide, which the added thickness mostly repeats.", "note": "This is one small glass. Its step scatters from glass to glass by 0.6 to 1.2 V, depending on the layer, so only the mean of many is a prediction. A state's shares are as our DFT code divides it among the atoms, and another division would give other shares.", "caution": "Some of these results are doubtful; see the notes after them.", "zero_of_the_shifts": "The blank only adds HfO₂ to HfO₂, which should shift nothing, yet its vacuum step lies 0.26 ± 0.05 V from that of the stack with no layer, for an unknown cause. So the zero of these shifts is unsure by about that much, and those from the blank were mostly more negative than the measured ones.", "threshold_shift_of_all_cells_V": {"mean": -0.504, "standard_error": 0.078, "cells": 124, "mean_from_the_stack_with_no_layer": -0.222}, "r2SCAN": {"vacuum_step_hafnia_less_silica_eV": -0.977, "slab_gap_eV": 3.982, "highest_filled_state_shares": {"O": 0.69, "Si": 0.02, "Hf": 0.01, "Tl": 0.23, "Dy": 0.05}, "lowest_empty_state_shares": {"O": 0.38, "Si": 0.01, "Hf": 0.11, "Tl": 0.32, "Dy": 0.19}, "threshold_shift_V": -0.65, "largest_force_left_eV_per_angstrom": 0.105, "dopants": {"Dy": {"effective_coordination_number": 5.31, "oxygen_bond_angstrom": 2.247, "share_of_its_oxygens_on_Si": 0.43, "share_of_its_oxygens_on_Hf": 0.61}, "Tl": {"effective_coordination_number": 3.74, "oxygen_bond_angstrom": 2.598, "share_of_its_oxygens_on_Si": 0.4, "share_of_its_oxygens_on_Hf": 0.5}}, "Si_O_Si_bridges": 43, "oxygens_on_one_Si": 10, "O_O_bonds": 0}, "structure_from_the_learned_potentials": {"cell_angstrom": [10.5, 10.5, 29.0], "elements": "O O O Si O Si Si Si O O O O O O Si O Si Si O O O O O O Si O Si O O Si Si Si O Si O O O Si Si O O O O O O O O Si O O O Si O Si O O O O O O Si O Si O Si O Si O Si O Si O O O O O O O Hf O O O O O O Hf Hf Hf O Hf O Hf O O Hf O O O O O O O O O O Hf O O Hf O O O O Hf O Hf Hf O O O O Hf O Hf O O Hf O O O Hf Hf O O Hf Hf Hf Hf O Hf Hf O O Hf O O O O Tl Dy Dy O O O Dy O Tl Dy Dy O O Dy", "tags": "101000111111111001111000110001010101111100111011101011100000001001110000112112112122122211111222121211211222112211112222212112211111212222212221111111111111111111", "positions_angstrom": [[3.328, 8.849, 10.472], [4.009, 0.845, 5.722], [1.547, 9.938, 12.168], [4.506, 9.771, 5.837], [3.148, 3.468, 6.189], [2.521, 4.906, 6.786], [3.602, 4.829, 9.688], [9.118, 2.991, 9.262], [4.753, 10.234, 12.357], [9.584, 6.504, 11.482], [6.151, 0.171, 14.756], [9.218, 10.059, 14.141], [0.471, 4.874, 12.687], [8.054, 8.342, 12.478], [5.681, 0.748, 13.328], [4.399, 2.02, 8.082], [7.486, 9.611, 6.028], [4.103, 2.098, 9.652], [4.622, 1.914, 13.787], [3.474, 0.811, 10.408], [4.922, 7.09, 11.458], [7.993, 0.663, 5.887], [10.472, 0.589, 6.271], [8.596, 8.468, 5.614], [4.403, 9.985, 10.759], [7.291, 6.602, 10.556], [9.773, 7.464, 6.17], [3.448, 8.718, 5.126], [9.188, 4.302, 8.299], [1.941, 8.641, 11.335], [3.411, 1.947, 6.784], [8.442, 7.569, 11.097], [0.634, 7.739, 5.28], [0.021, 3.433, 11.979], [2.069, 1.305, 7.442], [2.854, 5.683, 10.806], [2.383, 7.522, 12.442], [8.904, 8.51, 13.869], [9.949, 6.098, 13.003], [7.877, 2.811, 10.236], [2.666, 6.396, 6.078], [0.243, 10.16, 8.667], [8.917, 8.598, 9.938], [3.112, 3.312, 9.972], [8.693, 5.585, 13.929], [9.349, 5.873, 6.097], [5.695, 9.832, 9.799], [3.545, 6.421, 12.113], [0.923, 8.12, 10.172], [8.902, 1.745, 8.165], [5.467, 2.281, 10.41], [9.834, 4.478, 6.81], [5.209, 5.071, 9.834], [6.724, 2.605, 11.312], [10.34, 3.24, 10.356], [1.863, 9.152, 6.966], [10.144, 7.732, 7.746], [6.03, 9.548, 5.255], [9.42, 3.087, 6.005], [0.948, 4.583, 6.959], [9.185, 1.55, 6.565], [3.348, 5.159, 8.143], [5.749, 6.562, 10.167], [7.209, 9.273, 7.591], [2.166, 7.961, 5.851], [6.862, 1.321, 12.346], [10.321, 8.642, 9.11], [6.521, 3.904, 12.23], [1.078, 0.036, 7.327], [4.611, 9.432, 7.434], [5.838, 8.989, 8.389], [5.655, 7.423, 8.777], [10.249, 7.535, 13.765], [3.478, 9.563, 18.141], [1.725, 4.214, 23.822], [1.051, 2.374, 12.558], [0.652, 7.757, 20.247], [4.164, 0.705, 23.872], [7.61, 3.939, 13.839], [6.371, 1.944, 17.957], [1.76, 2.467, 21.865], [8.395, 0.669, 19.912], [1.724, 0.714, 23.818], [6.977, 7.708, 23.823], [0.666, 0.61, 20.224], [5.602, 4.208, 22.349], [0.353, 4.211, 22.347], [8.27, 5.957, 23.447], [5.804, 7.852, 20.157], [7.351, 2.533, 19.681], [3.11, 7.43, 19.393], [1.974, 5.805, 19.76], [8.654, 9.337, 18.118], [4.167, 4.207, 23.873], [5.601, 0.706, 22.35], [9.414, 0.71, 23.874], [8.006, 8.111, 15.194], [1.762, 9.459, 21.864], [8.686, 6.126, 17.698], [9.417, 4.209, 23.872], [0.695, 9.338, 18.215], [0.682, 6.063, 18.264], [9.733, 2.462, 22.057], [9.642, 0.675, 16.484], [0.556, 4.139, 20.129], [8.268, 9.457, 23.448], [9.738, 9.462, 22.059], [4.485, 2.457, 22.059], [9.859, 7.696, 18.638], [2.973, 4.162, 19.23], [7.012, 5.96, 21.863], [9.736, 5.959, 22.053], [3.204, 0.868, 19.858], [4.704, 0.699, 18.496], [5.963, 4.156, 20.254], [9.919, 0.706, 18.469], [8.267, 2.459, 23.449], [4.486, 9.456, 22.056], [7.013, 9.453, 21.866], [6.976, 4.211, 23.819], [1.726, 7.708, 23.816], [7.278, 9.456, 19.763], [1.763, 5.956, 21.86], [9.854, 4.392, 18.14], [0.066, 3.822, 16.373], [4.487, 5.957, 22.056], [0.351, 0.712, 22.349], [5.872, 0.672, 20.214], [6.052, 9.561, 18.044], [9.008, 2.527, 18.382], [2.043, 9.465, 19.689], [2.01, 2.51, 19.82], [9.418, 7.707, 23.869], [8.376, 7.622, 19.977], [0.354, 7.708, 22.344], [5.605, 7.706, 22.349], [3.018, 5.956, 23.445], [3.016, 2.458, 23.448], [4.166, 7.706, 23.873], [7.076, 5.881, 19.774], [3.018, 9.455, 23.447], [7.01, 2.457, 21.866], [6.974, 0.708, 23.819], [4.758, 7.875, 18.246], [3.912, 5.564, 13.38], [9.162, 3.041, 12.805], [4.881, 7.444, 16.282], [3.921, 1.882, 17.033], [3.502, 5.581, 15.527], [9.935, 1.587, 14.474], [5.726, 2.448, 15.87], [8.382, 4.404, 19.685], [1.644, 1.271, 14.931], [6.279, 4.536, 15.315], [2.632, 1.108, 12.929], [1.119, 1.996, 18.14], [1.859, 9.282, 15.756], [7.793, 10.126, 16.116], [6.914, 6.42, 16.178], [7.816, 2.328, 15.026], [5.972, 6.176, 18.158], [1.991, 2.801, 16.369]]}, "structure_after_r2SCAN": {"cell_angstrom": [10.5, 10.5, 29.0], "elements": "O O O Si O Si Si Si O O O O O O Si O Si Si O O O O O O Si O Si O O Si Si Si O Si O O O Si Si O O O O O O O O Si O O O Si O Si O O O O O O Si O Si O Si O Si O Si O Si O O O O O O O Hf O O O O O O Hf Hf Hf O Hf O Hf O O Hf O O O O O O O O O O Hf O O Hf O O O O Hf O Hf Hf O O O O Hf O Hf O O Hf O O O Hf Hf O O Hf Hf Hf Hf O Hf Hf O O Hf O O O O Tl Dy Dy O O O Dy O Tl Dy Dy O O Dy", "tags": "101000111111111001111000110001010101111100111011101011100000001001110000112112112122122211111222121211211222112211112222212112211111212222212221111111111111111111", "positions_angstrom": [[3.388, 8.804, 10.378], [4.009, 0.845, 5.722], [1.616, 9.923, 12.053], [4.506, 9.771, 5.837], [3.148, 3.468, 6.189], [2.521, 4.906, 6.786], [3.615, 4.808, 9.674], [9.18, 2.977, 9.249], [4.854, 10.117, 12.301], [9.583, 6.355, 11.387], [6.344, -0.014, 14.668], [9.299, 9.987, 13.93], [0.584, 4.826, 12.565], [8.068, 8.204, 12.394], [5.831, 0.586, 13.272], [4.399, 2.02, 8.082], [7.486, 9.611, 6.028], [4.147, 2.086, 9.653], [4.805, 1.759, 13.782], [3.553, 0.769, 10.384], [4.975, 7.046, 11.447], [7.993, 0.663, 5.887], [10.472, 0.589, 6.271], [8.596, 8.468, 5.614], [4.464, 9.924, 10.712], [7.319, 6.508, 10.451], [9.773, 7.464, 6.17], [3.448, 8.718, 5.126], [9.188, 4.302, 8.299], [2.004, 8.607, 11.258], [3.411, 1.947, 6.784], [8.467, 7.452, 11.016], [0.634, 7.739, 5.28], [0.227, 3.351, 11.897], [2.069, 1.305, 7.442], [2.864, 5.706, 10.748], [2.464, 7.531, 12.4], [8.989, 8.445, 13.722], [10.018, 5.991, 12.9], [7.961, 2.8, 10.242], [2.666, 6.396, 6.078], [0.243, 10.16, 8.667], [8.947, 8.546, 9.925], [3.151, 3.29, 9.988], [8.834, 5.407, 13.901], [9.349, 5.873, 6.097], [5.769, 9.838, 9.779], [3.579, 6.385, 12.07], [0.966, 8.077, 10.122], [8.902, 1.745, 8.165], [5.523, 2.267, 10.387], [9.834, 4.478, 6.81], [5.222, 5.032, 9.809], [6.797, 2.523, 11.28], [10.459, 3.157, 10.28], [1.863, 9.152, 6.966], [10.144, 7.732, 7.746], [6.03, 9.548, 5.255], [9.42, 3.087, 6.005], [0.948, 4.583, 6.959], [9.185, 1.55, 6.565], [3.348, 5.159, 8.143], [5.766, 6.521, 10.133], [7.209, 9.273, 7.591], [2.166, 7.961, 5.851], [6.965, 1.204, 12.262], [10.342, 8.632, 9.101], [6.653, 3.779, 12.26], [1.078, 0.036, 7.327], [4.611, 9.432, 7.434], [5.838, 8.989, 8.389], [5.655, 7.423, 8.777], [10.324, 7.448, 13.601], [3.913, 8.973, 17.912], [2.191, 3.58, 23.549], [1.362, 2.41, 12.47], [1.082, 7.114, 19.956], [4.63, 0.071, 23.599], [7.873, 3.655, 13.767], [6.888, 1.212, 17.64], [2.226, 1.833, 21.592], [8.848, 0.055, 19.69], [2.19, 0.08, 23.546], [7.442, 7.074, 23.55], [1.135, -0.012, 19.961], [6.067, 3.574, 22.076], [0.819, 3.577, 22.074], [8.736, 5.323, 23.174], [6.249, 7.227, 19.906], [7.81, 1.903, 19.421], [3.537, 6.811, 19.136], [2.389, 5.192, 19.492], [9.102, 8.781, 17.883], [4.632, 3.573, 23.6], [6.067, 0.072, 22.077], [9.88, 0.076, 23.602], [8.17, 7.998, 15.063], [2.228, 8.825, 21.592], [9.167, 5.578, 17.319], [9.883, 3.575, 23.599], [1.141, 8.728, 17.944], [1.129, 5.414, 17.964], [10.199, 1.828, 21.784], [10.052, 0.179, 16.292], [1.011, 3.527, 19.874], [8.734, 8.823, 23.175], [10.204, 8.828, 21.786], [4.951, 1.823, 21.786], [10.288, 7.096, 18.329], [3.425, 3.578, 18.964], [7.477, 5.326, 21.59], [10.202, 5.325, 21.78], [3.654, 0.253, 19.642], [5.126, 0.078, 18.27], [6.417, 3.513, 19.955], [10.377, 0.095, 18.257], [8.733, 1.825, 23.176], [4.952, 8.822, 21.784], [7.478, 8.819, 21.593], [7.442, 3.577, 23.546], [2.192, 7.074, 23.543], [7.737, 8.833, 19.499], [2.228, 5.322, 21.587], [10.261, 3.808, 17.849], [0.385, 3.153, 16.047], [4.952, 5.323, 21.783], [0.816, 0.078, 22.076], [6.33, 0.073, 19.944], [6.489, 8.942, 17.8], [9.469, 1.925, 18.198], [2.478, 8.838, 19.42], [2.492, 1.91, 19.554], [9.884, 7.073, 23.596], [8.818, 6.988, 19.672], [0.819, 7.074, 22.071], [6.07, 7.072, 22.076], [3.483, 5.322, 23.172], [3.482, 1.824, 23.175], [4.632, 7.072, 23.6], [7.473, 5.282, 19.506], [3.484, 8.821, 23.174], [7.476, 1.823, 21.593], [7.439, 0.074, 23.546], [5.168, 7.29, 18.006], [3.889, 5.444, 13.278], [9.418, 2.844, 12.734], [5.225, 6.914, 16.049], [4.3, 1.418, 17.003], [4.017, 5.033, 15.41], [10.244, 1.413, 14.462], [6.014, 2.16, 15.812], [8.81, 3.851, 19.344], [1.954, 0.895, 14.749], [6.542, 4.237, 15.202], [2.832, 1.024, 12.786], [1.538, 1.453, 17.9], [2.02, 8.835, 15.313], [8.028, 9.971, 16.055], [7.372, 6.113, 15.916], [8.102, 2.063, 14.989], [6.438, 5.639, 17.867], [2.441, 2.332, 16.191]]}, "notes_on_the_results": {"known_limit": "Where our DFT code holds a lanthanide's 4f shell in the core, it uses pslibrary's PAW files with an added f projector. That projector was set by agreement with VASP, so a repeat in VASP isn't wholly independent. "}, "run_times": ["melt and quench of 2 cells with the learned potential PET-MAD, 64 runs (162 atoms): 2,609 to 7,715 s each on 4 vCPUs (AMD EPYC, Intel Xeon).", "r²SCAN relaxation in our DFT code, 124 runs (162 atoms): 99 to 851 s each on 16 vCPUs (AMD EPYC, Intel Xeon).", "HSE06 single point in our DFT code, 4 runs (162 atoms): 441 to 795 s each on 16 vCPUs (AMD EPYC, Intel Xeon)."]}